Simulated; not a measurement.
{"formula": "Ag2CdSnS4", "space_group": "Pc", "property": "point defect", "of": {"defect": "N on S's site", "site": ["S", "2a", 0.8579, 0.1781, 0.5]}, "method": {"name": "HSE06 supercell at one k-point, with the atoms held where r²SCAN+rVV10 left them after a search in PBEsol, and corrected for its size", "program": "VASP 6.6.1, with our DFT code for the band gap and the permittivities, and pydefect 0.10.1 for the correction"}, "notes": ["Only the nearest neighbours are listed, so longer bonds may be left out.", "The remaining notes are on the crystal's structure and ground state.", "r²SCAN+rVV10 puts Cu's and Ag's filled d levels too high, so such a compound's gap is typically 0.6 to 1.1 eV too narrow, and can close."], "structure": {"cell": {"a": 6.73, "b": 7.037, "c": 10.608, "beta": 129.5}, "sites": [["Ag", "2a", 0, 0.1566, 0], ["Ag", "2a", 0.2629, 0.3293, 0.7515], ["Cd", "2a", 0.7474, 0.324, 0.2448], ["Sn", "2a", 0.4981, 0.1742, 0.4981], ["S", "2a", 0.1353, 0.3306, 0.2552], ["S", "2a", 0.3736, 0.1474, 0.9961], ["S", "2a", 0.6271, 0.3324, 0.7421], ["S", "2a", 0.8579, 0.1781, 0.5]], "relaxed_in": "r²SCAN+rVV10", "starting_structure": "a calculated one from the Open Quantum Materials Database"}, "values": {"host_band_gap_eV": 1.58, "stable_charges": [0, -1], "transition_levels": [{"charges": "0/-1", "above_valence_band_eV": 0.73, "below_conduction_band_eV": 0.85}]}, "ground_state": {"method": "r²SCAN+rVV10", "program": "our DFT code", "energy_above_hull_meV_per_atom": 6, "magnetic_order": "none"}, "notes_on_the_results": {"notes": ["Charges from +1 to −1 were calculated, in a supercell of 48 atoms whose images lie 9.7 Å apart. There, at one mean-value k-point, away from Γ, VASP relaxed ten defect structures with PBEsol, and then, with r²SCAN+rVV10, the best at each charge that the defect held. A relaxation stops, often at its first step in the second functional, once it is predicted to gain under 4 meV more in the first or 8 meV in the second, and that gain is counted. One that runs out of steps may have up to 50 meV left. The size correction (after Kumagai and Oba) uses a static permittivity of 9.1 to 9.5 by axis. Of three sites it is on the one that is lowest at a charge of −1, by 0.01 and 0.04 eV in PBEsol. Its other charges were started only there, and on another site its levels may differ. Of the four sites that S has, only three were calculated.", "VASP then ran HSE06 on three of the defect's structures and on the perfect cell, with the atoms held. Those are the states that were stable in r²SCAN or might become so, and the hybrid hasn't tested any other charge. The valence-band top is the perfect cell's highest level, moved by r²SCAN's step from its k-point to the true top, and the gap of 1.6 eV is HSE06's by our DFT code. These values leave out spin–orbit coupling, which narrows the ground state's gap by 0.02 eV.", "As the Fermi level rises through the gap, the defect's charge goes from 0 to −1. (0/−1) lies 0.73 eV above the valence-band top and 0.85 eV below the conduction-band bottom. No positive state was found to be stable in the gap.", "Counting from the valence-band top, the study from r²SCAN+rVV10's energies, in the same gap, has (0/−1) at 0.86 eV.", "At a charge of −1, it has 1 Sn at 1.98 Å, 1 Cd at 2.16 Å and 2 Ag at 2.22 Å, where S had 1 Sn at 2.41 Å, 1 Cd at 2.52 Å and 2 Ag at 2.54 Å. At a charge of 0, with one unpaired electron and 51% of the atoms' spin on one N, it has 1 Sn at 2.04 Å, 2 Ag at 2.20 Å and 1 Cd at 2.21 Å, where S had 1 Sn at 2.41 Å, 1 Cd at 2.52 Å and 2 Ag at 2.54 Å, and lies 0.3 Å off the site."], "on_the_method": {"known_error": "Only two deep acceptors' levels were checked, which were 0.06 and 0.13 eV deeper than measured."}}, "run_times": {"this_property": ["Our DFT code, r²SCAN single point (16 atoms, 36 k-points): 19 s on 4 vCPUs (AMD EPYC).", "Our DFT code, r²SCAN single point (16 atoms, 96 k-points): 12 s on 16 vCPUs (AMD EPYC).", "Our DFT code, r²SCAN single point with band energies (16 atoms, 72 k-points, bands at 127 k-points): 30 s on 16 vCPUs (AMD EPYC).", "Our DFT code, r²SCAN single point with band energies, 2 runs (16 atoms): 30 s (54 k-points, bands at 4 k-points) and 36 s (72 k-points, bands at 5 k-points) on 4 vCPUs (AMD EPYC).", "Our DFT code, HSE06 single point (16 atoms, 54 k-points): 2.7 min on 32 vCPUs (AMD EPYC).", "Our DFT code, r²SCAN DFPT Γ-point phonons, permittivity and Born charges with their ground state (16 atoms, 72 k-points, 294-point k-mesh for the density and further k-points of its own for the field's response): 7.8 min on 16 vCPUs (AMD EPYC).", "pydefect, finite-size charge corrections, 16 runs: 2 to 3 s each on 4 vCPUs (AMD EPYC), summing to 33 s.", "Its runs, timed or not, include those on the perfect crystal, and the semilocal search for the defect's structures."]}}